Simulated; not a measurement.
{"formula": "Cu2RhSeS2", "space_group": "C2/m", "property": "relaxed structure and formation energy", "method": {"name": "r²SCAN", "program": "dft", "known_error": "On compounds other than oxides and halides in our tests, it missed measured formation enthalpies by 0.06 eV per atom and volumes by 1.6% on average. Its competing phases and elements may have used any of our builds. Put on one zero, their energies agreed within 0.13 meV per atom in nine of ten, but about one magnetic run in fifty ended in another state."}, "notes": ["A learned potential took the relaxation's first steps, and DFT finished it. No distortion of lower symmetry was looked for, except any that an order of spins or orbitals brings, so the crystal may be unstable against one.", "The hull is built from a list of measured and predicted phases of these elements, in the same method. Most of those were relaxed by a learned potential and then loosely by DFT, which in a few left the potential's cell as it was.", "In our tests the cohesive energies of 22 transition metals missed by 0.4 eV per atom on average, and a compound carries its elements' errors in proportion.", "The states at the Fermi level are averaged over about 0.1 eV.", "A label such as Cu1 counts that element's sites, in the structure's order.", "The formation energy is relative to fcc Cu, fcc Rh, trigonal Se and orthorhombic S₈.", "Our list of phases has no other structure of this formula, so none was compared."], "structure": {"cell": {"a": 17.841, "b": 3.628, "c": 6.683, "beta": 94.7}, "sites": [["Cu", "4i", 0.0318, 0, 0.1814], ["Cu", "4i", 0.2993, 0, 0.5405], ["Rh", "4i", 0.3436, 0, 0.9504], ["Se", "4i", 0.2455, 0, 0.2067], ["S", "4i", 0.0938, 0, 0.8817], ["S", "4i", 0.4183, 0, 0.6646]], "relaxed_in": "r²SCAN", "before_relaxation": {"source": "a calculated one from the Open Quantum Materials Database", "space_group": "C2/m", "cell": {"a": 18.017, "b": 3.663, "c": 6.736, "beta": 95.71}, "sites": [["Cu", "4i", 0.0323, 0, 0.1789], ["Cu", "4i", 0.2987, 0, 0.5414], ["Rh", "4i", 0.3435, 0, 0.9511], ["Se", "4i", 0.2459, 0, 0.2031], ["S", "4i", 0.0939, 0, 0.881], ["S", "4i", 0.417, 0, 0.6698]]}}, "values": {"formation_energy_eV_per_atom": -0.311, "energy_above_hull_meV_per_atom": 109, "cohesive_energy_eV_per_atom": 3.92, "band_gap_eV": 0.0, "states_at_fermi_level_per_eV_per_atom": 0.59, "unenhanced_sommerfeld_coefficient_mJ_per_K2_per_mol_of_atoms": 1.4, "density_g_per_cm3": 5.75, "volume_Å3_per_atom": 17.96, "magnetic_order": "none", "dimensions_of_bonding": 3, "is_polar": false, "nearest_neighbours_Å": {"Cu–S": 2.22, "Cu–Se": 2.35, "Rh–S": 2.36}, "neighbours": {"Cu1": "4 S (2 at 2.23, 1 at 2.25 and 1 at 2.37 Å) and 1 Cu at 2.59 Å [CuS₄ tetrahedron, angles 101 to 116°]", "Cu2": "1 S at 2.22 Å, 3 Se (1 at 2.35 and 2 at 2.65 Å), 2 Cu at 2.55 Å and 1 Rh at 2.79 Å [CuSSe₃, with angles of 87, 95, 119 and 131°]", "Rh": "3 S (2 at 2.36 and 1 at 2.42 Å), 3 Se (1 at 2.55 and 2 at 2.58 Å) and 1 Cu at 2.79 Å [RhS₃Se₃ octahedron, angles 81 to 100°]", "Se": "3 Cu (1 at 2.35 and 2 at 2.65 Å) and 3 Rh (1 at 2.55 and 2 at 2.58 Å)", "S1": "2 Cu at 2.25 and 2.37 Å and 2 Rh at 2.36 Å", "S2": "3 Cu (1 at 2.22 and 2 at 2.23 Å) and 1 Rh at 2.42 Å"}, "shortest_distances_of_other_pairs_Å": {"Rh–Rh": 3.63}, "lowest_mixture_of_other_formulas": [{"formula": "Cu3S2", "space_group": "P-42_1m", "share_of_atoms": 0.417, "formation_energy_eV_per_atom": -0.267, "structure_is_by_analogy": true}, {"formula": "CuRh2S4", "space_group": "Fd-3m", "share_of_atoms": 0.292, "formation_energy_eV_per_atom": -0.576, "structure_is_from": "the Materials Project"}, {"formula": "CuRh2Se4", "space_group": "Fd-3m", "share_of_atoms": 0.292, "formation_energy_eV_per_atom": -0.483, "structure_is_from": "the Materials Project"}], "energy_above_that_mixture_meV_per_atom": 109}, "notes_on_the_results": {"notes": ["Through its 4 S, Cu1 shares edges with 1 Cu and 2 Rh, and corners with 4 Cu (Cu–S–Cu 109 to 120°) and 2 Rh. Through its 3 Se and 1 S, Cu2 shares a face with 1 Rh, edges with 2 Cu, and corners with 4 Cu (Cu–Se/S–Cu 87 to 120°) and 7 Rh. Through its 3 Se and 3 S, Rh shares a face with 1 Cu, edges with 2 Cu and 4 Rh, and corners with 9 Cu.", "No lower state came from starting with parallel or opposed spins. The first, coarse run had moments, which died in the relaxation."]}, "run_times": {"relaxation_and_ground_state": ["The learned potential PET-MAD, first guess at the structure, which DFT may not use (12 atoms): 12 s on 4 vCPUs (AMD EPYC).", "r²SCAN single point, 2 runs (12 atoms): 16 s (48 k-points, spin-polarised) and 27 s (160 k-points, light settings) on 4 vCPUs.", "r²SCAN single point, 9 runs: from 10 s (12 atoms, 160 k-points, spin-polarised, light settings) to 52 s (24 atoms, 80 k-points, spin-polarised, light settings) on 16 vCPUs (AMD EPYC), summing to 3.3 min.", "r²SCAN relaxation, 2 runs (12 atoms, 200 k-points, spin-polarised, 9 steps): 44 to 51 s each on 16 vCPUs (AMD EPYC).", "r²SCAN single point with band energies (12 atoms, 225 k-points, bands at 294 k-points): 50 s on 16 vCPUs (Intel Xeon).", "Together these used 96 vCPU-minutes."]}}